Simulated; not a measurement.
{"formula": "InMoSbO6", "space_group": "P4_2nm", "property": "a calculation that gave no result", "of": {"calculation": "magnetocrystalline anisotropy", "settings": {"functional": "r2SCAN", "self-consistent": false}}, "method": {"name": "magnetocrystalline anisotropy, for the crystal as relaxed in r²SCAN", "program": "dft"}, "notes": ["The remaining notes are on the crystal's structure and ground state.", "r²SCAN can choose the wrong magnetic order, or give one to a crystal that really has none."], "caution": "The crystal's structure or ground state is in some doubt; see the notes after the results.", "structure": {"cell": {"a": 4.741, "c": 9.609}, "sites": [["In", "2a", 0, 0, 0], ["Mo", "2a", 0, 0, 0.3323], ["Sb", "2a", 0, 0, 0.6665], ["O", "4c", 0.1843, 0.1843, 0.5017], ["O", "4c", 0.2004, 0.2004, 0.8227], ["O", "4c", 0.2033, 0.2033, 0.1733]], "relaxed_in": "r²SCAN", "starting_structure": "a calculated one from the Alexandria database"}, "ground_state": {"method": "r²SCAN", "program": "dft", "energy_above_hull_meV_per_atom": 65, "magnetic_order": "antiferromagnetic"}, "notes_on_the_results": {"notes": ["The anisotropy is not settled, since second variation couldn't be solved, and self-consistent runs alone aren't made for an order of so low a symmetry. The finest k-mesh has 32 points, with a smearing of 0.05 eV.", "The remaining notes are on the crystal's structure and ground state.", "In its magnetic order, a distortion strains the crystal by up to 0.6% and shifts atoms by up to 0.03 Å, which is averaged out in the structure that is given.", "Without a U, the gap in r²SCAN of a compound with moments on an open d shell can be several times too narrow."]}, "run_times": {"this_calculation": ["r²SCAN single point with force-theorem magnetic anisotropy, stopped by an error (36 atoms, 32 k-points, spin-polarised): 2.4 min on 16 vCPUs (AMD EPYC).", "r²SCAN single point (36 atoms, 32 k-points, spin-polarised): 55 s on 16 vCPUs (AMD EPYC).", "pymatgen, Ewald sums of magnetic dipoles: 1 s on 4 vCPUs (Intel Xeon).", "Together these used 53 vCPU-minutes."]}}